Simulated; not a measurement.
{"formula": "Sc2Te3", "space_group": "Fdd2", "property": "relaxed structure and formation energy", "method": {"name": "r²SCAN+rVV10", "program": "dft"}, "notes": ["A learned potential took the relaxation's first steps, and DFT finished it. No distortion of lower symmetry was looked for, except any that an order of spins or orbitals brings, so the crystal may be unstable against one.", "The values with spin–orbit coupling rest on a further run, with no atom moved. All the others leave it out.", "The hull is built from a list of measured and predicted phases of these elements, in the same method. Most of those were relaxed by a learned potential and then loosely by DFT, which in a few left the potential's cell as it was.", "In our tests the cohesive energies of 22 transition metals missed by 0.4 eV per atom on average, and a compound carries its elements' errors in proportion.", "A label such as Te1 counts that element's sites, in the structure's order.", "The formation energy is relative to hcp Sc (ferromagnetic in r²SCAN+rVV10, unlike the real metal; the moments lower that metal by about 40 meV per Sc atom) and trigonal Te.", "Without spin–orbit coupling, a narrow gap in r²SCAN+rVV10 of a compound of Sb, Te, Hg or Tl can be too wide as well as too narrow.", "With spin–orbit coupling a gap in r²SCAN+rVV10 is usually too narrow, so it needn't be nearer the real one than the gap without."], "caution": "Some of these results are doubtful; see the notes after them.", "values": {"formation_energy_eV_per_atom": -1.346, "energy_above_hull_meV_per_atom": 96, "cohesive_energy_eV_per_atom": 4.53, "band_gap_eV": 0.59, "gap_is_direct": false, "least_direct_gap_eV": 0.65, "density_g_per_cm3": 5.13, "volume_Å3_per_atom": 30.61, "magnetic_order": "none", "formation_energy_with_spin_orbit_eV_per_atom": -1.338, "band_gap_with_spin_orbit_eV": 0.37, "least_direct_gap_with_spin_orbit_eV": 0.41, "dimensions_of_bonding": 3, "is_polar": true, "nearest_neighbours_Å": {"Sc–Te": 2.89}, "neighbours": {"Sc": "6 Te at 2.89 to 3.00 Å and 3 Sc (1 at 3.58 and 2 at 3.60 Å) [ScTe₆ octahedron, angles 81 to 110°]", "Te1": "4 Sc (2 at 2.89 and 2 at 3.00 Å)", "Te2": "4 Sc (1 at 2.89, 1 at 2.91 and 2 at 2.94 Å)"}, "lowest_mixture_of_other_formulas": [{"formula": "Sc5Te8", "space_group": "C2/m", "share_of_atoms": 0.65, "formation_energy_eV_per_atom": -1.357, "structure_is_from": "Alexandria"}, {"formula": "Sc3Te4", "space_group": "Pbam", "share_of_atoms": 0.35, "formation_energy_eV_per_atom": -1.455, "structure_is_by_analogy": true}], "energy_above_that_mixture_meV_per_atom": 45}, "measured": ["Measured on Sc2Te3 (phase not stated): cohesive energy 4.38 eV per atom (heats of formation).", "Measured on Sc2Te3 (phase not stated): density 5.29 g/cm³.", "Measured on Sc2Te3 (Fddd): volume 29.41 Å³/atom (298 K, diffraction)."], "structure": {"cell": {"a": 11.969, "b": 12.85, "c": 7.962}, "sites": [["Sc", "16b", 0.0473, 0.1323, 0], ["Te", "8a", 0, 0, 0.6984], ["Te", "16b", 0.0773, 0.1983, 0.351]], "relaxed_in": "r²SCAN+rVV10", "before_relaxation": {"source": "a calculated one from the Alexandria database", "space_group": "Fdd2", "cell": {"a": 11.989, "b": 12.858, "c": 8.141}, "sites": [["Sc", "16b", 0.047, 0.132, 0], ["Te", "8a", 0, 0, 0.7026], ["Te", "16b", 0.0757, 0.1972, 0.3474]]}}, "notes_on_the_results": {"notes": ["With a gap as narrow as this crystal's, r²SCAN+rVV10 can put the wrong valley lowest, as it does in Ge.", "Through its 6 Te, Sc shares faces with 3 Sc, edges with 2 Sc, and corners with 5 Sc (Sc–Te–Sc 123 to 164°).", "The crystal lies 96 meV per atom above another structure of this formula, a measured one (COD 9008008) in space group Fddd. That structure has a formation energy of −1.442 eV per atom and 29.8 Å³ per atom, and is listed with 20 atoms in its primitive cell. On its own mesh of k-points, that structure's gap is 0.2 eV in r²SCAN+rVV10 (a full calculation, which looks between those k-points, may find it up to 1 eV narrower, or closed).", "No moments survive from a start with parallel spins.", "The band gap is indirect, from a point near k = (0.11, 0.11, 0) to a point near k = (0.46, 0.06, 0.51). The least direct gap lies at a point near k = (0.11, 0, 0). Here k is in the reciprocal axes of the conventional cell."], "on_the_method": {"known_error": "On compounds with a large volume per atom in our tests, it missed measured formation enthalpies by 0.06 eV per atom and volumes by 1.7% on average. Its competing phases and elements may have used any of our builds. Put on one zero, their energies agreed within 0.13 meV per atom in nine of ten, but about one magnetic run in fifty ended in another state."}}, "run_times": {"relaxation_and_ground_state": ["The learned potential PET-MAD, first guess at the structure, which DFT may not use (10 atoms): 13 s on 4 vCPUs (Intel Xeon).", "r²SCAN+rVV10 single point, 4 runs (10 atoms): from 13 s (45 k-points) to 31 s (6×6×6 k-mesh) on 4 vCPUs (AMD EPYC), summing to 84 s.", "r²SCAN+rVV10 relaxation (10 atoms, 4×4×4 k-mesh, 6 steps): 13 s on 16 vCPUs (AMD EPYC).", "r²SCAN+rVV10 single point with band energies (10 atoms, 72 k-points, bands at 72 k-points): 12 s on 16 vCPUs (AMD EPYC).", "r²SCAN+rVV10 single point with band energies, 2 runs (10 atoms, 72 k-points): 21 s (bands at 30 k-points) and 25 s (bands at 19 k-points) on 4 vCPUs (AMD EPYC).", "r²SCAN+rVV10+SOC single point with band energies, 2 runs (10 atoms, 45 k-points): 15 s (bands at 12 k-points) and 19 s (with a search for the band edges over many further k-points) on 16 vCPUs (AMD EPYC).", "Together these used 25 vCPU-minutes."]}}